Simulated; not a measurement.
{"formula": "ZrGeTe3Se", "space_group": "Cmc2_1", "property": "Bader charges", "method": {"name": "r²SCAN+rVV10, with Bader's analysis of the density", "program": "our DFT code", "known_error": "In our tests on over 100 crystals, our DFT code's and VASP's mean charges of an element differed by 0.01 e in the median, and by about 0.3 e at most, in perchlorates, where our DFT code's match a calculation with all the electrons."}, "notes": ["Sites are numbered by element in the order of the structure's list, and are given only where an element's atoms differ by 0.05 e or more.", "A Bader charge is not an oxidation state: in a salt it's usually smaller, and in an alloy it also counts how the atoms share the space.", "Our own script averages the atoms' charges, and gives any maximum of the density on a bond between two like atoms of a non-metal or metalloid to those atoms.", "The values leave out spin–orbit coupling."], "caution": "The crystal's structure or ground state is in some doubt; see the notes after the results.", "values": {"mean_charges_e": {"Zr": 1.72, "Ge": 0.43, "Te": -0.47, "Se": -0.72}, "charges_of_unlike_sites_e": {"Te1": -0.67, "Te2": -0.4, "Te3": -0.35}, "mean_basin_volumes_Å3": {"Zr": 14.5, "Ge": 18.8, "Te": 35.2, "Se": 30.1}}, "structure": {"cell": {"a": 3.932, "b": 15.661, "c": 10.97}, "sites": [["Zr", "4a", 0, 0.1539, 0], ["Ge", "4a", 0, 0.2729, 0.2005], ["Te", "4a", 0, 0.2144, 0.4307], ["Te", "4a", 0, 0.4028, 0.6883], ["Te", "4a", 0, 0.4863, 0.4692], ["Se", "4a", 0, 0.129, 0.7401]], "relaxed_in": "r²SCAN+rVV10", "starting_structure": "a calculated one from the Open Quantum Materials Database"}, "ground_state": {"method": "r²SCAN+rVV10", "program": "our DFT code", "energy_above_hull_meV_per_atom": 39, "magnetic_order": "none"}, "notes_on_the_results": {"notes": ["The remaining notes are on the crystal's structure and ground state.", "In r²SCAN+rVV10, a gap as narrow as this crystal's is often half the real one, or less."]}, "run_times": {"this_property": ["Our DFT code, r²SCAN+rVV10 single point with Bader charges (12 atoms, 120 k-points): 56 s on 4 vCPUs (AMD EPYC)."]}}